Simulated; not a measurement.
{"formula": "Pd8Sn2B", "space_group": "Immm", "property": "plasma frequency and Fermi velocity", "method": {"name": "r²SCAN", "program": "The DFT code and BoltzTraP2 26.3.1", "known_error": "In our tests on 28 metals, its plasma frequencies missed the measured ones by 13% in the median and were mostly too high, most of all in the magnets Fe and FeSn, at 1.7 and 2.6 times the measured."}, "notes": ["BoltzTraP2 interpolated the bands from 1455 irreducible k-points. The sums over the Fermi surface are at 300 K, without spin–orbit coupling. The plasma frequency is Drude's, unscreened. All electrons are taken to have one mean free path λ, which isn't calculated. Correlations that make electrons heavier are left out."], "structure": {"cell": {"a": 4.565, "b": 5.629, "c": 13.05}, "sites": [["Pd", "4g", 0, 0.2433, 0], ["Pd", "4i", 0, 0, 0.1933], ["Pd", "8l", 0, 0.252, 0.381], ["Sn", "4j", 0.5, 0, 0.3184], ["B", "2b", 0, 0.5, 0.5]], "relaxed_in": "r²SCAN", "starting_structure": "a calculated one from the Alexandria database"}, "values": {"plasma_frequency_eV": 5.24, "rms_fermi_velocity_1e5_m_per_s": 6.82, "resistivity_times_mean_free_path_1e-16_ohm_m2": 12.7, "lowest_plasma_frequency_eV": 4.24, "highest_plasma_frequency_eV": 5.79, "resistivity_times_mean_free_path_along_best_axis_1e-16_ohm_m2": 10.4, "resistivity_times_mean_free_path_along_worst_axis_1e-16_ohm_m2": 18.7}, "ground_state": {"method": "r²SCAN", "program": "dft", "energy_above_hull_meV_per_atom": 77, "magnetic_order": "none"}, "notes_on_the_results": {"notes": ["The plasma frequency is 5.79 eV along a, 5.56 along c and 4.24 along b, with a root mean square of 5.24. On their own k-mesh, these sums have 0.35 states per eV and atom at the Fermi level.", "The resistivity times λ is 10.4 × 10⁻¹⁶ Ω m² along a, 11.5 along c and 18.7 along b, with a harmonic mean of 12.7."]}, "run_times": {"this_property": ["r²SCAN single point with band energies, 8 runs (11 atoms, 243 k-points): from 9 s (bands at 93 k-points) to 49 s (bands at 727 k-points) on 16 vCPUs (Intel Xeon), summing to 3.8 min.", "BoltzTraP2, band interpolation and Boltzmann transport, 4 runs (11 atoms, 7 bands): from 6 s (93 irreducible k-points) to 15 s (1,455 irreducible k-points) on 4 vCPUs (Intel Xeon), summing to 38 s.", "Together these used 63 vCPU-minutes."]}}